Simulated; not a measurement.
{"what": "The passage of one H₂ molecule from the gas through monolayer h-BN with a single N vacancy.", "series": ["Gases through monolayer h-BN with a single N vacancy (the gas changes)", "H₂ through openings in monolayer h-BN (the opening changes)"], "method": "Plane-wave PAW DFT in VASP 6.6.1, with Gaussian smearing of 0.01 eV, and a correction of the energy for the cell's dipole. Structures, and every value that names no other method, are from r²SCAN+rVV10 on Γ alone, at its own lattice constant. Structures, paths and vibrations are on quicker settings (450 eV, coarser grids and softer datasets), and the values under energies are single points at 500 eV. At each minimum and top the next lower total moment was tried too. So was the next higher, if the free guest and the empty sheet have that much, if moments were opposed, or if the gap for turning a spin was under 1.2 eV. Where a low-lying state had two or more unpaired electrons on separate atoms, one start with those opposed was tried as well. The values of HSE06+D3(BJ), rev-vdW-DF2, RPBE+D3(0) are single points at those structures, from r²SCAN+rVV10's lowest spin state and any of another total within 0.4 eV, and not their own minima or saddles. D3 is added by the library dftd3, with no three-body term. The periodic cell is neutral, with one guest, and the sheet free-standing, with no substrate or field. Spin is collinear, with no spin–orbit coupling. Energies are static, with no zero-point or thermal terms, except where they say so.", "search": "The learned potential PET-MAD-S 1.6 proposed the structures. It relaxed the gas from 36 random places and turns within the sheet, each at a fixed height and within 1.9 Å of the defect's middle, and from ten above it. From 0 of the lowest of those in which the gas and the sheet stayed whole, it pulled the gas out to both sides, which gave no whole way through. For its well, r²SCAN+rVV10 also relaxed the gas from just over that middle, in two turns. Minima were relaxed in r²SCAN+rVV10 with every atom free and the cell fixed. No way was tried on which the gas comes out in pieces or changes atoms with the sheet, and reactions weren't searched for, so a lower route or minimum may exist.", "lab_check": "This kind missed four of its five marks against measurements, in r²SCAN+rVV10, one of them only for want of two rates. The barriers out of bilayer silica's cage for Ar, Kr and Xe are 1% under, 11% over and 22% over those that we infer from release temperatures on Ru (Zhong et al., Adv. Funct. Mater. 29, 1806583), so their rise from Ar to Xe is 57% too steep. Ten wells on graphene are 19% deeper in all than values scaled from graphite's, and neon's twice as deep. Three wells' heights are within 4%. Of twelve measured limits on rates through perfect sheets, ten are met, and for two we have no rate. We found no measured barrier for a known vacancy, boundary or hole, so those are unchecked.", "known_errors": "The search can miss a lower path or minimum. Eight random cases were searched again, harder and from another seed: seven gave the same within 2 meV, and one a top 16% higher. In cells 1.8 times as large, three cases on graphene and h-BN had tops and wells within 7%. The other functionals are at the main one's lattice constant, so part of their spread is strain. In graphene and h-BN, RPBE gains about 0.8 eV for each Å by which the sheet's bonds lengthen in all, which can be most of a low barrier, and rev-vdW-DF2 a third of that. On the chalcogenides that turns the relaxations' noise into up to 0.01 eV, or all of helium's well. ", "definitions": "Energies count from the free, relaxed gas and the empty sheet, unless they say otherwise. The path runs from above the sheet to below it. A height is that of the gas's centre of mass over the sheet's middle plane, as that lies about the opening. A well is a minimum in which the gas is whole, and none of its atoms lies within 1.2 times their covalent radii's sum of one of the sheet's. A minimum that fails that test counts as bonded, but for a noble gas's. The energy that is simply called the well's is that of the lowest before the path's first hump, or where the faces are alike, of any deeper one after its last, whose mirror image would come first. One within the opening is any between the first and last humps, and can lie outside the sheet. The contacts are the shortest, and the tightest for the atoms' covalent radii, and needn't be whole shells. An element's widening is the mean move, away from the gas and within the sheet's plane, of its atom that is nearest to the gas and any up to 0.3 Å further. A tilt is the angle of the molecule's axis from the upward normal.", "empty_sheet": {"cell": "B36N35", "lattice_constant_A": 2.498, "faces_are_alike": false, "widest_straight_channel_radius_to_the_nuclei_A": 1.39, "buckling_A": 0.51, "cell_moment_muB": {"r²SCAN+rVV10": 1.0, "HSE06+D3(BJ)": 1.0, "rev-vdW-DF2": 1.0, "RPBE+D3(0)": 1.0}, "gap_between_the_cells_levels_at_Γ_eV": {"r²SCAN+rVV10": 1.53, "HSE06+D3(BJ)": 1.85}, "about": "It was relaxed from the lowest form that an earlier search, in our DFT code, had found from starts near the plain cut. One whose atoms have hopped to other sites could be lower.", "largest_move_as_the_opening_relaxed_A": 0.36}, "free_gas": {"bonds_A": ["H–H 0.742"], "moment_muB": 0}, "outcome": "There is no barrier to give, as the learned potential found no way on which the gas came through whole and left the sheet's atoms in their places. DFT didn't test that. The search met a minimum in which the gas has broken, 1.57 eV under the free gas in r²SCAN+rVV10, which includes any change in the sheet's own form. The barrier to that wasn't calculated.", "energies": {"well_over_the_free_gas_eV": {"r²SCAN+rVV10": -0.056, "HSE06+D3(BJ)": -0.072, "rev-vdW-DF2": -0.064, "RPBE+D3(0)": -0.07}, "bonded_minimum_over_the_free_gas_eV": {"r²SCAN+rVV10": -1.57, "HSE06+D3(BJ)": -1.65, "rev-vdW-DF2": -1.32, "RPBE+D3(0)": -1.29}}, "agreement": {"well_over_the_free_gas": "The 4 functionals span 0.016 eV (29% of r²SCAN+rVV10's value), and agree on the sign."}, "well": {"height_A": 2.86, "from_the_axis_A": 1.27, "tilt_degrees": 58, "own_bonds_A": ["H–H 0.745"], "closest_contacts_A": ["H to B 3.05", "H to B 3.17", "H to B 3.23", "H to B 3.40", "H to N 3.28"], "bader_charge_e": -0.01, "largest_move_of_a_sheet_atom_A": 0.01, "cell_moment_muB": {"r²SCAN+rVV10": 1.0, "HSE06+D3(BJ)": 1.0, "rev-vdW-DF2": 1.0, "RPBE+D3(0)": 1.0}, "gap_between_the_cells_levels_at_Γ_eV": {"r²SCAN+rVV10": 1.51, "HSE06+D3(BJ)": 1.83}}, "bonded_minimum": {"height_A": 0.0, "from_the_axis_A": 0.38, "tilt_degrees": 19, "own_bonds_A": ["H–H 2.983"], "closest_contacts_A": ["H to B 1.20", "H to B 1.20"], "bader_charge_e": -1.27, "largest_move_of_a_sheet_atom_A": 0.58, "cell_moment_muB": {"r²SCAN+rVV10": 1.0, "HSE06+D3(BJ)": 1.0, "rev-vdW-DF2": 1.0, "RPBE+D3(0)": 1.0}, "gap_between_the_cells_levels_at_Γ_eV": {"r²SCAN+rVV10": 2.12, "HSE06+D3(BJ)": 2.62}}, "structures": {"about": "Cartesian positions in Å, from r²SCAN+rVV10, of the guest and then of 24 of the sheet's atoms about its way.", "cell": [[14.99, 0.0, 0.0], [-7.495, 12.982, 0.0], [0.0, 0.0, 14.0]], "empty": ["B -1.09 0.70 0.12", "B -2.47 2.87 -0.01", "N -1.21 2.14 -0.03", "B 1.24 -3.60 -0.14", "N 2.49 -4.32 -0.08", "B 0.00 -1.43 -0.36", "N 1.23 -2.14 -0.18", "B 1.09 0.70 0.12", "N 2.39 0.00 0.15", "B 0.00 2.91 -0.06", "N 1.21 2.14 -0.03", "B 2.47 -1.44 0.01", "N 3.73 -2.15 0.04", "B 3.68 0.71 0.13", "B 2.47 2.87 -0.01", "B -3.74 -3.60 -0.02", "N -2.49 -4.32 -0.08", "N -3.73 -2.15 0.04", "B -3.68 0.71 0.13", "N -2.39 0.00 0.15", "B -1.24 -3.60 -0.14", "N 0.00 -4.33 -0.16", "B -2.47 -1.44 0.01", "N -1.23 -2.14 -0.18"], "well": ["H -0.14 -1.58 3.03", "H -0.10 -0.94 2.64", "B -1.09 0.70 0.12", "B -2.47 2.87 -0.01", "N -1.21 2.15 -0.03", "B 1.24 -3.60 -0.14", "N 2.49 -4.32 -0.07", "B 0.00 -1.43 -0.37", "N 1.23 -2.14 -0.19", "B 1.09 0.70 0.12", "N 2.39 0.00 0.14", "B 0.00 2.91 -0.06", "N 1.21 2.14 -0.03", "B 2.47 -1.44 0.01", "N 3.73 -2.15 0.04", "B 3.68 0.71 0.13", "B 2.47 2.87 -0.01", "B -3.74 -3.60 -0.02", "N -2.49 -4.32 -0.08", "N -3.73 -2.15 0.04", "B -3.68 0.71 0.13", "N -2.39 0.00 0.14", "B -1.24 -3.60 -0.14", "N 0.00 -4.33 -0.16", "B -2.47 -1.44 0.00", "N -1.23 -2.14 -0.19"], "bonded_minimum": ["H 0.09 -0.60 -1.41", "H 0.57 0.22 1.41", "B -1.29 0.74 0.00", "B -2.50 2.89 0.08", "N -1.24 2.16 0.14", "B 1.24 -3.60 -0.08", "N 2.49 -4.32 0.02", "B 0.02 -1.52 -0.64", "N 1.24 -2.15 -0.18", "B 1.33 0.74 0.65", "N 2.49 0.00 0.19", "B 0.02 2.88 0.27", "N 1.26 2.17 0.39", "B 2.48 -1.43 0.00", "N 3.74 -2.16 0.00", "B 3.74 0.72 0.08", "B 2.50 2.89 0.20", "B -3.75 -3.61 -0.13", "N -2.50 -4.33 -0.11", "N -3.74 -2.16 -0.19", "B -3.75 0.72 -0.08", "N -2.49 0.00 -0.14", "B -1.25 -3.61 -0.19", "N 0.00 -4.33 -0.12", "B -2.49 -1.45 -0.26", "N -1.25 -2.18 -0.38"]}, "run_times": ["r²SCAN+rVV10 relaxations of the perfect sheet's unit in VASP, at eight lattice constants (2 atoms): 412 s on 8 vCPUs (AMD EPYC).", "r²SCAN+rVV10 relaxation in VASP, with any trials of other spin states, 5 runs (71 to 73 atoms): 1,248 to 7,537 s each on 16 vCPUs (AMD EPYC).", "r²SCAN+rVV10 relaxation in VASP, with any trials of other spin states (2 atoms): 126 s on 8 vCPUs (AMD EPYC).", "a search for resting places and paths, by the learned potential PET-MAD-S 1.6 (73 atoms): 271 s on 8 vCPUs (AMD EPYC).", "single points in VASP, with any trials of other spin states, by r²SCAN+rVV10, rev-vdW-DF2, RPBE+D3(0), 3 runs (71 to 73 atoms): 803 to 1,269 s each on 16 vCPUs (AMD EPYC, Intel Xeon).", "single points in VASP, with any trials of other spin states, by r²SCAN+rVV10, HSE06+D3(BJ), 3 runs (71 to 73 atoms): 540 to 851 s each on 32 vCPUs (AMD EPYC, Intel Xeon).", "the guest's vibrations by finite differences, in r²SCAN+rVV10, in VASP (2 atoms): 444 s on 8 vCPUs (Intel Xeon).", "single points in VASP, with any trials of other spin states, by r²SCAN+rVV10, rev-vdW-DF2, RPBE+D3(0) (2 atoms): 171 s on 8 vCPUs (AMD EPYC).", "single points in VASP, with any trials of other spin states, by r²SCAN+rVV10, HSE06+D3(BJ) (2 atoms): 130 s on 8 vCPUs (AMD EPYC).", "single points in VASP, with any trials of other spin states, by r²SCAN+rVV10 (2 atoms): 59 s on 8 vCPUs (Intel Xeon)."]}